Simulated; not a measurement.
{"material": "amorphous Mo₅₈Cu₂₃Zr₁₉", "nominal_atomic_percent": {"Cu": 23.0, "Mo": 58.0, "Zr": 19.0}, "how_its_cells_were_made": "The learned potential PET-MAD-S 1.6 cooled 6 melts of about 100 atoms (starting temperature 1900 to 2200 K) at 15 to 17 K/ps, with its pressure corrected to DFT's, to 45% of their starting temperature, and then to 300 K in a few ps. VASP, in r²SCAN at one k-point, without spin, then relaxed each glass's atoms and volume at 0 K. So fast a quench leaves more disorder than a real glass has, and the composition may really crystallise or unmix.", "cell": "Number 3 of 6. One cell's values scatter about the glass's.", "atoms_in_the_cell": {"Cu": 22, "Mo": 57, "Zr": 19}, "structure": {"method": "A learned potential's quench, relaxed in r²SCAN by VASP.", "cubic_cell_side_angstrom": 11.71, "positions_angstrom": {"Cu": [[0.46, 9.22, 10.55], [1.1, 7.36, 3.32], [9.87, 9.39, 11.08], [3.69, 1.31, 2.5], [2.59, 4.78, 0.59], [1.63, 7.36, 5.86], [11.66, 10.77, 8.65], [0.66, 9.57, 6.68], [10.32, 3.54, 6.61], [0.5, 5.47, 2.0], [4.96, 9.01, 4.09], [4.3, 10.67, 2.35], [1.5, 2.57, 10.9], [0.67, 1.29, 9.0], [3.0, 0.78, 0.25], [4.55, 10.17, 0.01], [9.52, 10.23, 3.57], [3.82, 7.13, 5.08], [3.22, 9.46, 6.82], [11.47, 10.93, 4.76], [8.91, 0.83, 4.69], [0.12, 4.52, 11.5]], "Mo": [[1.24, 3.02, 6.88], [9.62, 3.3, 4.07], [4.91, 4.41, 4.9], [9.88, 6.32, 3.09], [1.45, 7.82, 8.42], [9.19, 11.44, 1.02], [2.77, 5.0, 6.52], [6.71, 0.51, 6.17], [10.32, 6.76, 0.54], [10.7, 0.8, 2.63], [2.85, 5.19, 3.27], [6.67, 4.85, 10.35], [3.09, 2.3, 8.6], [7.46, 4.7, 3.51], [1.6, 11.66, 2.97], [5.64, 6.51, 3.32], [8.67, 5.11, 8.12], [7.48, 1.73, 11.02], [4.56, 0.0, 7.6], [9.92, 4.07, 1.7], [7.04, 3.67, 0.98], [4.1, 11.45, 4.81], [10.31, 2.23, 11.64], [7.33, 0.02, 8.54], [6.34, 7.01, 8.63], [2.13, 10.04, 0.88], [4.55, 3.72, 2.33], [5.98, 7.8, 11.03], [8.72, 7.54, 7.12], [6.16, 8.63, 1.77], [5.17, 9.64, 9.13], [3.15, 8.49, 10.31], [4.91, 4.52, 8.04], [2.28, 9.68, 4.27], [11.45, 5.78, 7.32], [7.78, 6.22, 1.2], [6.09, 2.4, 8.58], [9.27, 5.59, 5.49], [4.33, 2.3, 6.33], [8.48, 7.15, 10.3], [0.02, 1.92, 4.71], [7.99, 9.29, 8.95], [5.78, 0.88, 0.98], [9.58, 0.06, 9.8], [8.32, 1.86, 2.19], [3.92, 7.14, 7.85], [8.57, 8.72, 1.6], [7.98, 7.94, 4.08], [10.91, 6.33, 9.67], [9.15, 4.5, 10.9], [10.54, 8.6, 8.51], [5.07, 0.54, 10.2], [11.19, 3.55, 9.07], [2.67, 2.64, 4.43], [8.88, 2.61, 8.96], [5.1, 5.76, 1.0], [4.13, 6.17, 10.31]], "Zr": [[6.98, 10.82, 3.41], [1.14, 2.81, 2.01], [0.27, 0.08, 11.67], [7.48, 3.22, 6.25], [6.03, 1.91, 3.9], [6.1, 9.38, 6.41], [2.48, 10.99, 9.46], [3.44, 7.93, 1.98], [1.89, 4.94, 9.31], [10.44, 1.02, 7.11], [1.82, 0.22, 6.32], [4.38, 3.15, 11.1], [0.42, 4.92, 4.71], [1.34, 7.05, 0.0], [11.44, 9.31, 1.95], [10.89, 8.09, 5.12], [6.42, 6.29, 6.04], [7.2, 10.45, 11.31], [9.08, 10.25, 6.31]]}}, "density": {"method": "The volume that VASP's r²SCAN gave after the learned potential's quench.", "known_error": "Against 31 measured amorphous metals it was 3% high on average, and its root-mean-square error in a change was 9%.", "g_per_cm3": 8.89}, "resistivity": {"method": "Calculated by the Kubo–Greenwood formula, in r²SCAN without spin, by our plane-wave PAW DFT code, at 500 eV on a shifted 3×3×3 mesh. The formula's delta function is broadened to a half-width of 0.1 eV at 1/e of its height. The conductivity is averaged over the axes. The structure is VASP's relaxed one, with no thermal motion, so the temperature enters only by the Fermi function. Spin–orbit coupling, localisation beyond the cell, and a real sample's impurities, voids and surfaces are left out.", "known_error": "It narrowly missed our bar on 93 measured amorphous metals with under 40% of Mn, Fe and Co. It was about 10% low on average, and the root-mean-square error of the logarithm was 26% (32% among films), against 53% for one constant. By a split made afterwards, the 71 that are based on transition metals give 21% against 28%, with 83% of clearly different pairs in the right order, where our bar is 85%. All ten that measure over 300 µΩ cm came out at 0.4 to 0.7 of that. Only one of the 93 held nitrogen, and none was a boride or phosphide of an early transition metal.", "at_300_k_microohm_cm": 131.0, "at_other_broadenings_microohm_cm": {"0.05 eV": 142.0, "0.2 eV": 123.0, "0.4 eV": 121.0}, "notes_on_the_results": {"cautions": ["Among the checked alloys that were calculated at 100 to 200 µΩ cm, one constant did as well as this method (22%), so a small difference from another such alloy may not be real."]}}, "density_of_states": {"method": "Our sums over the same levels, in r²SCAN without spin, by our plane-wave PAW DFT code, each broadened by exp(−x²/s²) with s = 0.15 eV, and counting both spins.", "known_error": "It wasn't checked against measurements. A measured Sommerfeld coefficient is larger than the bare one, by the electrons' coupling to vibrations and spins.", "at_the_fermi_level_per_ev_and_atom": 0.79}, "run_times": ["r²SCAN ground state and Kubo–Greenwood sums in our DFT code (98 atoms): 378 s on 16 vCPUs (AMD EPYC)."]}